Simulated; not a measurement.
{"formula": "Cu2Au5Al2", "space_group": "P1", "property": "Bader charges", "method": {"name": "r²SCAN, with Bader's analysis of the density", "program": "our DFT code", "known_error": "In our tests on over 100 crystals, our DFT code's and VASP's mean charges of an element differed by 0.01 e in the median, and by about 0.3 e at most, in perchlorates, where our DFT code's match a calculation with all the electrons."}, "notes": ["Sites are numbered by element in the order of the structure's list, and are given only where an element's atoms differ by 0.05 e or more.", "A Bader charge is not an oxidation state: in a salt it's usually smaller, and in an alloy it also counts how the atoms share the space.", "Our own script averages the atoms' charges, and gives any maximum of the density on a bond between two like atoms of a non-metal or metalloid to those atoms.", "Electrons between the atoms, as in an electride, count as an atom's unless the density has a maximum there.", "The values leave out spin–orbit coupling."], "structure": {"cell": {"a": 5.734, "b": 7.297, "c": 7.507, "alpha": 113.66, "beta": 90.85, "gamma": 101.24}, "sites": [["Cu", "1a", 0, 0, 0], ["Cu", "1a", 0.095, 0.3501, 0.3266], ["Cu", "1a", 0.2291, 0.9324, 0.66], ["Cu", "1a", 0.5679, 0.2545, 0.6725], ["Au", "1a", 0.2388, 0.0268, 0.3438], ["Au", "1a", 0.3053, 0.3153, 0.966], ["Au", "1a", 0.3821, 0.5672, 0.6677], ["Au", "1a", 0.3956, 0.6769, 0.3275], ["Au", "1a", 0.4605, 0.9702, 0.9862], ["Au", "1a", 0.7159, 0.6774, 0.015], ["Au", "1a", 0.7438, 0.9393, 0.6688], ["Au", "1a", 0.749, 0.0613, 0.3407], ["Au", "1a", 0.8193, 0.3269, 0.0287], ["Au", "1a", 0.8865, 0.5744, 0.6377], ["Al", "1a", 0.0494, 0.2515, 0.6544], ["Al", "1a", 0.1661, 0.6576, -0.003], ["Al", "1a", 0.5496, 0.3477, 0.3196], ["Al", "1a", 0.9187, 0.6975, 0.3478]], "relaxed_in": "r²SCAN", "starting_structure": "a calculated one from the Alexandria database"}, "values": {"mean_charges_e": {"Cu": 0.24, "Au": -0.83, "Al": 1.84}, "charges_of_unlike_sites_e": {"Cu1": 0.33, "Cu2": 0.17, "Cu3": 0.19, "Cu4": 0.27, "Au1": -1.01, "Au2": -0.92, "Au3": -0.81, "Au4": -0.92, "Au5": -0.62, "Au6": -0.76, "Au7": -0.71, "Au8": -0.73, "Au9": -0.86, "Au10": -1.0, "Al1": 1.94, "Al2": 1.88, "Al3": 1.81, "Al4": 1.74}, "mean_basin_volumes_Å3": {"Cu": 11.8, "Au": 20.6, "Al": 6.9}}, "ground_state": {"method": "r²SCAN", "program": "our DFT code", "energy_above_hull_meV_per_atom": 39, "magnetic_order": "none"}, "run_times": {"this_property": ["Our DFT code, r²SCAN single point with Bader charges (18 atoms, 324 k-points): 2.4 min on 16 vCPUs (Intel Xeon)."]}}